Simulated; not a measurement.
{"formula": "CsAgMoCl6", "space_group": "P312", "property": "magnetic ordering temperature, exchange couplings and magnons", "method": {"name": "r²SCAN+U+rVV10 (U = 2.7 eV on Mo) fit to collinear orders' energies, with a classical Monte Carlo", "program": "The DFT code and UppASD 6.0.2", "known_error": "On oxides and fluorides with a U it was mostly too low, and came within a quarter of the measured ordering temperature for 7 of 9 in our first test but only 1 of 11 in a second, where it gave 0.1 to 2 times the measured one, and it was far too high for a ferromagnetic iodide."}, "notes": ["These values belong to the calculated collinear order, which may well not be the real one, and another order would have others.", "The couplings are from the energies of collinear orders, with the relaxed crystal held. 10 runs were made, in cells of up to 36 atoms. The k-meshes have 18 to 48 points.", "The Curie–Weiss temperature is much rougher than an ordering temperature, and can have the wrong sign where couplings compete.", "A coupling's neighbours are the number of such pairs that an atom of its first site has, on average.", "With the same couplings, quantum spins S would have mean-field and Curie–Weiss temperatures (S + 1)/S times as large as these classical ones.", "With a U the couplings and magnons may still be too strong. Classical spins order too low, which can hide that in the temperature.", "The remaining notes are on the crystal's structure and ground state.", "r²SCAN+U+rVV10 can choose the wrong magnetic order, or give one to a crystal that really has none."], "caution": "The crystal's structure or ground state is in some doubt; see the notes after the results.", "values": {"curie_temperature_K": 6.8, "mean_field_temperature_K": 12, "curie_weiss_temperature_K": 12, "model_keeps_the_order": true, "magnon_bandwidth_meV": 4.6, "spin_wave_stiffness_meV_Å2": 11, "exchange_stiffness_pJ_per_m": 0.03, "mean_spins_with_what_they_induce_μB": {"Mo": 2.0}, "chief_couplings": [{"pair": "Mo–Mo", "distance_Å": 6.69, "neighbours": 6, "J_meV": 0.5}, {"pair": "Mo–Mo", "distance_Å": 7.6, "neighbours": 2, "J_meV": 0.02}]}, "structure": {"cell": {"a": 6.689, "c": 7.595}, "sites": [["Cs", "1a", 0, 0, 0], ["Ag", "1d", "1/3", "2/3", 0.5], ["Mo", "1f", "2/3", "1/3", 0.5], ["Cl", "6l", 0.3792, 0.0354, 0.6839]], "relaxed_in": "r²SCAN+U+rVV10 (U = 2.7 eV on Mo)", "starting_structure": "a calculated one from the Alexandria database"}, "ground_state": {"method": "r²SCAN+U+rVV10", "program": "dft", "energy_above_hull_meV_per_atom": 92, "magnetic_order": "ferromagnetic", "kind_of_order_is_decided_in_this_method": false}, "notes_on_the_results": {"notes": ["They are fitted to E = −Σ J e·e over pairs of unit vectors, so a positive J favours parallel spins. There are 2 couplings, out to 7.6 Å, which take in those of longer bonds. The fit misses the energies by 0.01 meV per spin, where those energies span 2.1 meV per spin.", "All of one atom's couplings add up to: Mo +3.04 meV.", "In the model this order is stable against every small turn, so no spiral, canting or other order lies lower.", "The magnons are from linear spin-wave theory without anisotropy. Their stiffness is the geometric mean of three principal values that run from 1.2 to 33 meV Å².", "The remaining notes are on the crystal's structure and ground state.", "The magnetic order is undecided, since the lowest states are too close to rank with confidence.", "The gap in r²SCAN+U+rVV10 may be too narrow, but a U on Mo or W can also open a gap in a crystal that is really a metal."]}, "run_times": {"this_property": ["r²SCAN+U+rVV10 single point, 10 runs (spin-polarised): from 24 s (18 atoms, 48 k-points) to 1.8 min (36 atoms, 20 k-points) on 16 vCPUs (Intel Xeon), summing to 9.0 min.", "UppASD, classical Heisenberg Monte Carlo temperature scan with the model's ground state and spin waves (1 spin and 4 couplings per cell, supercells of some thousands of spins): 24 s on 16 vCPUs (AMD EPYC).", "Together these used 2.5 vCPU-hours."]}}